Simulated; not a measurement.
{"formula": "Sr2MgAl2", "space_group": "Immm", "property": "electric field gradients and quadrupole couplings", "method": {"name": "r²SCAN", "program": "dft", "known_error": "These runs use the DFT code's usual PAW data, as the ground state did."}, "notes": ["The gradients are for atoms at rest. Vzz is the tensor's principal value of largest size. A coupling is the size of eQVzz/h, for the isotope's tabulated quadrupole moment Q (Stone, IAEA, INDC(NDS)-0833, 2021)."], "caution": "Some of these results are doubtful; see the notes after them.", "values": {"sites": {"Sr": {"Vzz_1e21_V_per_m2": -3.09, "asymmetry": 0.95, "isotope": "87Sr", "quadrupole_coupling_size_MHz": 22.8, "highest_NQR_line_MHz": 3.5}, "Mg": {"Vzz_1e21_V_per_m2": 1.88, "asymmetry": 0.09, "isotope": "25Mg", "quadrupole_coupling_size_MHz": 9.03, "highest_NQR_line_MHz": 2.7}, "Al": {"Vzz_1e21_V_per_m2": 1.16, "asymmetry": 0.87, "Vzz_axis": "along b (towards a neighbouring Al)", "isotope": "27Al", "quadrupole_coupling_size_MHz": 4.1, "highest_NQR_line_MHz": 1.11}}}, "structure": {"cell": {"a": 4.863, "b": 5.987, "c": 10.409}, "sites": [["Sr", "4i", 0, 0, 0.3035], ["Mg", "2b", 0, 0.5, 0.5], ["Al", "4g", 0, 0.2628, 0]], "relaxed_in": "r²SCAN", "starting_structure": "a calculated one from the Alexandria database"}, "ground_state": {"method": "r²SCAN", "program": "dft", "energy_above_hull_meV_per_atom": 78, "magnetic_order": "ferromagnetic", "kind_of_order_is_decided_in_this_method": false}, "notes_on_the_results": {"notes": ["At Al, a coarser mesh of k-points changes the gradient by 14%.", "By Löwdin's projections in the DFT code, Al's p orbital along the axis of Vzz holds 0.71 electrons, and the two across it 0.96 each on average. These counts move charge from anions to cations, so they compare only between sites with like neighbours, and to about 0.03 electron. In our tests such counts followed large changes of a gradient, but not always those of about 10%.", "At Sr and Mg, a coarser mesh of k-points may change the gradient by up to a quarter, or by 0.04 × 10²¹ V/m² where it is small.", "Where the asymmetry is near 1, Vzz's sign and axis say little.", "The remaining notes are on the crystal's structure and ground state.", "The magnetic order is undecided, since the lowest states are too close to rank with confidence. DFT often gives a metal weak moments that the real one lacks, so this one's may not be real."]}, "run_times": {"this_property": ["r²SCAN single point with electric field gradients (5 atoms, 3,072 k-points, spin-polarised): 2.7 min on 4 vCPUs (Intel Xeon).", "r²SCAN single point with electric field gradients on a coarser k-mesh as a check, 3 runs (5 atoms, 1,176 k-points, spin-polarised): 30 to 72 s each on 4 vCPUs (Intel Xeon), summing to 2.8 min.", "r²SCAN search for the lowest filling of the orbitals with electric field gradients on a coarser k-mesh as a check (5 atoms, 1,176 k-points, spin-polarised): 1.7 min on 4 vCPUs (Intel Xeon).", "r²SCAN single point (5 atoms, 600 k-points, spin-polarised): 52 s on 4 vCPUs (AMD EPYC).", "Together these used 32 vCPU-minutes."]}}